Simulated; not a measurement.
{"formula": "Rb2YbMgAs2", "space_group": "P-4m2", "property": "refractive index and optical absorption", "method": {"name": "r²SCAN+rVV10 by independent particles, moved to HSE06's gap, without excitons, local fields, phonons or spin–orbit coupling", "program": "dft", "known_error": "We have no test on compounds of ytterbium, and in our tests on 54 other crystals with direct gaps over 1.2 eV, it missed the refractive index measured below the gap by 3% on average."}, "notes": ["The onsets share the error of HSE06's gap. In our tests on two compounds of divalent ytterbium, HSE06's gap without spin–orbit coupling was 0.3 and 0.85 eV narrower than the measured one.", "HSE06 puts ytterbium's filled 4f levels too high, so a gap that starts from them is too narrow, and far too narrow with the coupling.", "The remaining notes are on the crystal's structure and ground state.", "r²SCAN binds trivalent Yb too weakly, by about 0.6 eV for each Yb atom beyond its usual error, and divalent YbCl₂ by 0.4, in our tests against measurement.", "r²SCAN puts ytterbium's filled 4f states too high, so the real gap may be much wider than r²SCAN's.", "The ground state's two gaps alone don't show whether spin–orbit coupling has inverted the bands.", "With spin–orbit coupling a gap in r²SCAN+rVV10 is usually too narrow, unless the bands are inverted, so it needn't be nearer the real one than the gap without."], "caution": "Some of these results are doubtful; see the notes after them.", "values": {"refractive_index_at_long_wavelengths": 2.57, "electronic_permittivity": 6.6, "refractive_index_at_589_nm": 2.72, "refractive_index_at_589_nm_by_polarisation": {"across c": 2.73, "along c": 2.71}, "birefringence_at_long_wavelengths": 0.099, "birefringence_at_589_nm": 0.021, "abbe_number": null, "onset_of_direct_absorption_at_1_per_μm_eV": 1.61, "onset_above_band_gap_eV": 0.39, "onset_of_direct_absorption_at_10_per_μm_eV": 1.66, "direct_absorption_at_589_nm_per_μm": 14, "efficiency_of_an_ideal_solar_cell_0.5_μm_thick_by_direct_absorption_percent": 26.4}, "structure": {"cell": {"a": 4.793, "c": 8.044}, "sites": [["Rb", "2g", 0, 0.5, 0.3657], ["Yb", "1a", 0, 0, 0], ["Mg", "1b", 0.5, 0.5, 0], ["As", "2g", 0, 0.5, 0.814]], "relaxed_in": "r²SCAN+rVV10", "starting_structure": "a calculated one from the Open Quantum Materials Database"}, "ground_state": {"method": "r²SCAN+rVV10", "program": "dft", "energy_above_hull_meV_per_atom": 5, "magnetic_order": "none"}, "notes_on_the_results": {"notes": ["The shift to HSE06's gap, of 1.02 eV, is probably set by d or f levels. It would then be false for the other transitions, and this spectrum far from the real one.", "Every transition is moved up by 1.02 eV, which makes the least direct gap 1.26 eV, as in HSE06. The band gap in HSE06 is 1.22 eV, and without phonons nothing is absorbed between the two.", "The transition across r²SCAN+rVV10's least direct gap, at Γ, is weak: its Kane energy 2|p|²/m is 0.02 eV, as a mean over polarisations (0.03 across c and 0.00 along c). That is summed over the 5 transitions within about 0.03 eV of the lowest. The first transition at that point whose mean Kane energy is 1 eV or more lies 2.14 eV higher.", "Direct absorption that is under 1 per μm, but can still matter in a thick piece, begins at the least direct gap of 1.26 eV.", "Some polarisation reaches 1 per μm at 1.30 eV, and at 1.62 eV all of them do, a spread of 0.32 eV. By axis, it is first reached at 1.30 eV across c and 1.62 eV along c. In between, the strongest absorption falls back to 0.85 per μm, at 1.58 eV.", "Up to 8 eV, the mean ε₂, smoothed by 0.1 eV, has peaks of 4.0 at 1.8 eV and 11 at 4.7 eV.", "Light of 589 nm lies above the direct gap, so the index there is the real part of a complex one, which we haven't tested and which can change fast with the wavelength. The mean index doesn't rise from 656 nm to 486, where it is 2.72 and 2.23, so it has no Abbe number.", "Sunlight (AM1.5G) offers 39.1 mA/cm² above the band gap of 1.22 eV, of which a film 500 nm thick on a mirror, with no reflection at its front, absorbs 31.2. With only the radiative loss of a perfect absorber with that gap, a film's efficiency would be 26.4%. That is as uncertain as the absorption near the edge.", "The shift exceeds the gap that it corrects, so the strength of the absorption near the edge is uncertain. r²SCAN+rVV10 misplaces the f levels of Yb, so the transitions from or to them are unreliable.", "Spin–orbit coupling, which is left out, narrows the least direct gap by 0.49 eV, and may move the onsets by as much. A solar cell's efficiency could be far from this one."]}, "run_times": {"this_property": ["HSE06 single point with band energies (6 atoms, 108 k-points, bands at 5 k-points): 54 s on 16 vCPUs (AMD EPYC).", "r²SCAN+rVV10 single point with independent-particle optics (6 atoms, 192 k-points, 48-point k-mesh for the optics, 79 bands, k·p interpolation between the k-points): 62 s on 4 vCPUs (Intel Xeon).", "r²SCAN+rVV10 single point with independent-particle optics (6 atoms, 192 k-points, 1 k-point for the optics, 14 empty bands): 50 s on 4 vCPUs (Intel Xeon).", "Together these used 22 vCPU-minutes."]}}